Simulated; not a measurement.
{"material": "Pm-3m VIr₃(100) on Cmcm ZrSi₂(010)", "family": "joints between two conductors", "design": {"substrate": "ZrSi2", "film": "VIr3", "fit": 1}, "method": "One abrupt interface between two stoichiometric slabs in vacuum, at 0 K, with the film strained to the substrate. Each crystal was relaxed beforehand in r²SCAN+rVV10 in VASP. The learned potential PET-MAD ranked its faces and endings, and with D3 chose the arrangement, and but for a ferromagnet set the film's thinning and inner displacements and each slab's far face, which DFT holds as they are. r²SCAN+rVV10 in our DFT code (PAW, 480 eV, dipole correction) relaxed up to 6 Å on each side of the interface, and the same atoms of each slab alone, for up to three pairs of endings. The values are those of the pair with the highest work of separation less what its two cuts cost in the potential.", "check_against_measurements": {"summary": "The works were compared with published values for 30 pairs. The 6 pairs of solid elements, whose values rest on estimated surface energies, were 0.27 J/m² off (root mean square), but the 24 of a metal on a carbide, nitride or boride, mostly measured as liquid drops and then raised by 28% (the median by which the solid metals' calculated surface energies exceed their liquids' measured surface tensions), were 1.3 J/m² too high on average, and their differences hardly beat predicting none (1.15 against 1.26 J/m²). The work functions of 41 faces, nearly all of elements, were 0.31 eV off, and 0.11 eV too low on average. Works between other compounds, and the distance, are unchecked. About a fifth of the library was added after this comparison: most of its magnets, ordered alloys and semimetals, every crystal of over 24 atoms, and those with Pr, Nd or a noble gas.", "properties": {"work of separation": {"bar": "missed, with an error in a change of 1.18 J/m², against a bar of 0.45 and 1.44 for predicting no change", "least_change_taken_as_resolved": "1.45 J/m²"}, "contact potential": {"bar": "missed, with an error in a change of 0.41 eV, against a bar of 0.30 and 0.82 for predicting no change", "least_change_taken_as_resolved": "0.45 eV"}}}, "known_limit": "Where a line on other endings gives only their values, their warnings weren't printed. Such an ending may have a field, charge in its bands, next to no gap or rearranged atoms, as about half of those in a test of junctions did.", "warnings": ["Nothing tests whether the two crystals would react, or whether this interface could be grown. Other faces, endings or oxygen contents can give very different values."], "substrate": {"formula": "ZrSi2", "space_group": "Cmcm", "lattice_lengths_A": [3.682, 14.811, 3.664], "face": "(010)", "cells_in_the_ending": 1, "outer_planes_before_relaxing": "Si, Zr at 0.8 Å, Si₂ at 2.9 Å", "bare_work_function_eV": 4.2}, "film": {"formula": "VIr3", "space_group": "Pm-3m", "lattice_lengths_A": [3.8, 3.8, 3.8], "face": "(100)", "cells_in_the_ending": 1, "outer_planes_before_relaxing": "VIr, Ir₂ at 1.9 Å", "bare_work_function_eV": 5.29}, "fit": "1 cell of VIr₃(100) on 1 of ZrSi₂(010), with [001] along [001], in 13.5 Å² and 28 atoms; the film is strained by −3.1% and −3.6% in the plane and +2.4% along its normal", "values": {"work_of_separation_J_per_m2": 6.39, "shortest_distance_across_A": 2.44, "contact_potential_eV": 1.08}, "standard_errors": {}, "definitions": {"work_of_separation_J_per_m2": "The energy to part the interface into two relaxed slabs, with the film still strained.", "shortest_distance_across_A": "The shortest distance between an atom of the substrate and one of the film.", "contact_potential_eV": "The film's work function less the substrate's, on the bare faces that join."}, "search": ["the learned potential PET-MAD, with D3's dispersion, relaxed 48 placings of 6 pairs of endings, and has a work of separation of 6.49 J/m² for this one", "ZrSi₂ ends, before relaxing and in one cell of its face, in Si, Zr at 0.8 Å, Si₂ at 2.9 Å", "VIr₃ ends, before relaxing and in one cell of its face, in VIr, Ir₂ at 1.9 Å"], "other_endings": ["in the same DFT with VIr₃ ending in Ir₂, VIr at 1.9 Å, which ranks 0.34 J/m² behind: contact potential +1.07 eV and work of separation 6.05 J/m²", "in the same DFT with ZrSi₂ ending in Si₂, Zr at 2.1 Å, Si at 2.9 Å, which ranks 0.37 J/m² behind: contact potential −0.15 eV and work of separation 6.15 J/m²"], "bonding": "shortest distance across 2.44 Å (Ir–Si, the film's atom first); contacts within 1.17 times their covalent radii and 0.7 Å of both atoms' shortest: Ir–Si 14.8 per nm² at 2.44 Å, V–Si 14.8 per nm² at 2.55 Å, Ir–Zr 14.8 per nm² at 3.10 Å, V–Zr 14.8 per nm² at 3.22 Å", "structure": {"cell_A": [[3.664, 0.0, 0.0], [0.0, 3.682, 0.0], [0.0, 0.0, 43.2]], "symbols": "Si Zr Si Si Zr Si Si Zr Si Si Zr Si Ir Ir V Ir Ir Ir V Ir Ir Ir V Ir Ir Ir V Ir", "substrate_atoms": 12, "positions_from_the_learned_potential_A": [[2.74, 1.84, 7.46], [0.91, 3.68, 8.05], [0.92, 1.84, 10.16], [2.75, 0.0, 10.16], [2.75, 1.84, 12.31], [0.92, 0.0, 13.11], [2.75, 3.68, 14.65], [0.92, 1.84, 15.44], [0.92, 0.0, 17.57], [2.75, 1.84, 17.59], [2.75, 0.0, 19.71], [0.92, 1.84, 20.61], [2.75, 0.0, 35.74], [0.92, 1.84, 35.74], [0.92, 0.0, 33.92], [2.75, 1.84, 33.89], [2.75, 0.0, 31.94], [0.92, 1.84, 31.94], [0.92, 0.0, 30.01], [2.75, 1.84, 30.01], [2.75, 0.0, 28.07], [0.92, 1.84, 28.07], [0.92, 3.68, 26.18], [2.75, 1.84, 26.12], [2.75, 0.0, 24.16], [0.92, 1.84, 24.16], [0.92, 0.0, 22.37], [2.75, 1.84, 22.17]], "relaxed_positions_A": [[2.74, 1.84, 7.46], [0.91, 3.68, 8.05], [0.92, 1.84, 10.16], [2.75, 0.0, 10.16], [2.75, 1.84, 12.31], [0.92, 0.0, 13.11], [2.75, 3.68, 14.65], [0.92, 1.84, 15.44], [0.92, 0.0, 17.6], [2.75, 1.84, 17.59], [2.75, 0.0, 19.74], [0.92, 1.84, 20.62], [2.75, -0.0, 35.79], [0.92, 1.84, 35.79], [0.92, -0.0, 33.97], [2.75, 1.84, 33.95], [2.75, 0.0, 31.99], [0.92, 1.84, 32.0], [0.92, -0.0, 30.07], [2.75, 1.84, 30.07], [2.75, 0.0, 28.12], [0.92, 1.84, 28.12], [0.92, 3.68, 26.23], [2.75, 1.84, 26.16], [2.75, 0.0, 24.19], [0.92, 1.84, 24.2], [0.92, 0.0, 22.39], [2.75, 1.84, 22.22]], "largest_force_eV_per_A": 0.017}, "run_times": ["structure search with the learned potential PET-MAD and D3 (28 atoms): 98 s on 16 vCPUs (AMD EPYC).", "r²SCAN+rVV10 relaxation of a slab in our DFT code, 7 runs (12 to 28 atoms): 23 to 58 s each on 16 vCPUs (AMD EPYC, Intel Xeon).", "r²SCAN+rVV10 single point of a slab in our DFT code, 7 runs (12 to 28 atoms): 8 to 80 s each on 16 vCPUs (AMD EPYC, Intel Xeon)."]}